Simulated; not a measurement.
{"formula": "CsI", "space_group": "Pm-3m", "property": "the gap in a hybrid made for molecules, with unscreened exchange at long range", "method": {"name": "a long-range corrected hybrid, starting from the crystal as relaxed in r²SCAN+rVV10", "program": "dft", "settings": {"hybrid": "LC-wPBE"}, "run_in": "LC-ωPBE", "as_run": ["The DFT code calculated the crystal as relaxed in r²SCAN+rVV10, with no atom moved, in LC-ωPBE, which has no exact exchange at short range and 100% at long range, on PBE."], "in_general": "CAM-B3LYP (Yanai et al., 2004) and LC-ωPBE (Vydrov and Scuseria, 2006) lack a crystal's screening. Spin–orbit coupling and zero-point motion are left out. Allowing for those, in our tests CAM-B3LYP's gaps were 1 to 3 eV too wide in semiconductors and main-group oxides, and LC-ωPBE's 4 to 5, reaching 5 and 7 with partly filled d shells. CAM-B3LYP was within about 1 eV in alkali halides and alkaline-earth fluorides. The DFT code gives the levels and the moments. Our own scripts find the band edges, taking levels between the k-mesh's points from a like hybrid of shorter range.", "caveats": ["Spin–orbit coupling, which is left out, may narrow this gap. In our tests on 207 iodides, pooled over methods from PBE and r²SCAN to hybrids and G₀W₀, it took 0.2 eV off the gap in the median, and up to 0.5."]}, "notes": ["The DFT code calculated the crystal as relaxed in r²SCAN+rVV10, with no atom moved, in LC-ωPBE, which has no exact exchange at short range and 100% at long range, on PBE."], "values": {"band_gap_by_LC-ωPBE_in_eV": 9.82}, "structure": {"cell": {"a": 4.537}, "sites": [["Cs", "1a", 0, 0, 0], ["I", "1b", 0.5, 0.5, 0.5]], "relaxed_in": "r²SCAN+rVV10", "starting_structure": "a measured one from the Crystallography Open Database"}, "notes_on_the_results": {"notes": ["Band gap (LC-ωPBE): 9.82 eV, indirect, from M to Γ. The least direct gap is 9.91 eV, at Γ. Spin–orbit coupling, which is left out, may narrow this gap. In our tests on 207 iodides, pooled over methods from PBE and r²SCAN to hybrids and G₀W₀, it took 0.2 eV off the gap in the median, and up to 0.5. r²SCAN+rVV10's own gap is 4.53 eV, and its least direct gap is 4.61 eV."]}, "run_times": {"this_calculation": ["LC-ωPBE single point (2 atoms, 54 k-points): 5 s on 16 vCPUs (Intel Xeon).", "The DFT code, double-range-separated hybrid single point with band energies (2 atoms, 54 k-points, bands at 2 k-points): 9 s on 16 vCPUs (Intel Xeon).", "Together these used 3.7 vCPU-minutes."]}}